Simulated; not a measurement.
{"formula": "Cs2SnSb2S6", "space_group": "P-3", "property": "effective masses", "method": {"name": "r²SCAN+rVV10 without spin–orbit coupling or phonons, as the bare bands' conductivity masses, averaged over each edge's carriers at 300 K", "program": "The DFT code and BoltzTraP2 26.3.1", "known_error": "In our tests against HSE06 with spin–orbit coupling, r²SCAN's mean masses were 8% off for the electrons of 12 semiconductors and 13% off for the holes of nine, which were mostly too light."}, "notes": ["A carrier's mass is the harmonic mean over directions.", "The distance to the next band is the least at one k-point, among the states within 0.1 eV of the edge.", "Coordinates of k are in the reciprocal axes of the conventional cell.", "The remaining notes are on the crystal's structure and ground state.", "The gap in r²SCAN+rVV10 is typically 20 to 30% too narrow, by our tests."], "structure": {"cell": {"a": 6.945, "c": 7.915}, "sites": [["Cs", "2d", "1/3", "2/3", 0.4212], ["Sn", "1a", 0, 0, 0], ["Sb", "2d", "1/3", "2/3", 0.9563], ["S", "6g", 0.116, 0.3271, 0.7937]], "relaxed_in": "r²SCAN+rVV10", "starting_structure": "a calculated one, made by putting other elements into a structure from the Materials Project or the Crystallography Open Database and relaxing it with the learned potential PET-OMat"}, "values": {"electron_mass_mₑ": 0.55, "electron_masses_by_direction_mₑ": {"in the ab plane": 0.4, "along c": 2.3}, "electron_density_of_states_mass_mₑ": 0.68, "effective_density_of_conduction_states_at_300_K_per_cm3": 1.4e+19, "conduction_bottom_at": "Γ", "distance_to_the_next_conduction_band_eV": 1.44, "hole_mass_mₑ": 2.3, "hole_masses_by_direction_mₑ": {"in the ab plane": 1.6, "along c": 31}, "hole_density_of_states_mass_mₑ": 7.7, "effective_density_of_valence_states_at_300_K_per_cm3": 5.3e+20, "valence_top_at": "near k = (0.17, 0, 0.47)", "distance_to_the_next_valence_band_eV": 0.14}, "ground_state": {"method": "r²SCAN+rVV10", "program": "dft", "energy_above_hull_meV_per_atom": 0, "magnetic_order": "none"}, "run_times": {"this_property": ["r²SCAN+rVV10 single point with band energies, 5 runs (11 atoms, 36 k-points): from 7 s (bands at 36 k-points) to 20 s (bands at 320 k-points) on 16 vCPUs, summing to 74 s.", "r²SCAN+rVV10 single point with band energies (11 atoms, 36 k-points, bands at 1 k-point): 9 s on 4 vCPUs (Intel Xeon).", "BoltzTraP2, band interpolation and Boltzmann transport (11 atoms, 3 bands, 514 irreducible k-points): 5 s on 4 vCPUs (AMD EPYC).", "Together these used 21 vCPU-minutes."]}}